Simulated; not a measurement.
{"formula": "KTl3Cr2O8", "space_group": "P-3m1", "property": "electric field gradients and quadrupole couplings", "method": {"name": "r²SCAN", "program": "dft", "known_error": "In our tests on 74 crystals, 83 quadrupole couplings of various elements lay typically 10% from the measured ones, and within 25% four times in five, though small ones can be far off."}, "notes": ["The gradients are for atoms at rest. Vzz is the tensor's principal value of largest size. A coupling is the size of eQVzz/h, for the isotope's tabulated quadrupole moment Q (Stone, IAEA, INDC(NDS)-0833, 2021). A site's number counts its element's sites in the structure's order.", "Spin–orbit coupling is left out, which can move the gradients at and beside Tl. In our tests it moved some heavy elements' by next to nothing, and Bi's in Bi₂Se₃ by over half.", "We haven't compared a gradient at Tl1 and Tl2 with measurement, so the known error doesn't cover it.", "The remaining notes are on the crystal's structure and ground state.", "In a chromate or an alkali metal's vanadate, the gap in r²SCAN can be too wide, as four were by 15 to 23% in our tests.", "With spin–orbit coupling a gap in r²SCAN is usually too narrow, so it needn't be nearer the real one than the gap without."], "values": {"sites": {"K": {"Vzz_1e21_V_per_m2": -2.98, "asymmetry": 0.0, "Vzz_axis": "along c", "isotope": "39K", "quadrupole_coupling_size_MHz": 4.35, "highest_NQR_line_MHz": 2.18}, "Tl1": {"Vzz_1e21_V_per_m2": -11.8, "asymmetry": 0.0}, "Tl2": {"Vzz_1e21_V_per_m2": -13.6, "asymmetry": 0.0}, "Cr": {"Vzz_1e21_V_per_m2": -0.43, "asymmetry": 0.0, "isotope": "53Cr", "quadrupole_coupling_size_MHz": 1.55, "highest_NQR_line_MHz": 0.774}, "O1": {"Vzz_1e21_V_per_m2": 4.46, "asymmetry": 0.0, "isotope": "17O", "quadrupole_coupling_size_MHz": 2.76, "highest_NQR_line_MHz": 0.829}, "O2": {"Vzz_1e21_V_per_m2": 2.36, "asymmetry": 0.6, "isotope": "17O", "quadrupole_coupling_size_MHz": 1.46, "highest_NQR_line_MHz": 0.413}}}, "structure": {"cell": {"a": 5.956, "c": 8.094}, "sites": [["K", "1a", 0, 0, 0], ["Tl", "1b", 0, 0, 0.5], ["Tl", "2d", "1/3", "2/3", 0.1909], ["Cr", "2d", "1/3", "2/3", 0.695], ["O", "2d", "1/3", "2/3", 0.4926], ["O", "6i", 0.1832, 0.8168, 0.7639]], "relaxed_in": "r²SCAN", "starting_structure": "a calculated one from the Alexandria database"}, "ground_state": {"method": "r²SCAN", "program": "dft", "energy_above_hull_meV_per_atom": 3, "magnetic_order": "none"}, "run_times": {"this_property": ["r²SCAN single point with electric field gradients (14 atoms, 240 k-points): 19 s on 4 vCPUs (Intel Xeon)."]}}